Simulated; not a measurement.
{"formula": "AgBiW2O8", "space_group": "I-4", "property": "piezoelectric response", "method": {"name": "r²SCAN, from the Berry phases and stresses of strained cells, the Born charges and the vibrations at Γ, at 0 K", "program": "dft", "known_error": "In our tests of r²SCAN on three crystals like wurtzite, d₃₃ was 2 to 20% from the measured one, and a soft crystal's coefficients, or those whose electrons' and atoms' parts largely cancel, can be much further off."}, "notes": ["The coefficients are the independent ones of one domain, in Voigt's notation, with x along a and y in the plane of a and b. e is for a held strain, and d for a free crystal. Both change sign in the inverted crystal.", "The values leave out spin–orbit coupling.", "The remaining notes are on the crystal's structure and ground state.", "r²SCAN puts Cu's and Ag's filled d levels too high, so such a compound's gap is typically 0.8 to 1.5 eV too narrow, and can close.", "With spin–orbit coupling a gap in r²SCAN is usually too narrow, so it needn't be nearer the real one than the gap without."], "structure": {"cell": {"a": 5.311, "c": 11.467}, "sites": [["Ag", "2a", 0, 0, 0], ["Bi", "2c", 0, 0.5, 0.25], ["W", "2b", 0, 0, 0.5], ["W", "2d", 0, 0.5, 0.75], ["O", "8g", 0.1457, 0.237, 0.4116], ["O", "8g", 0.1592, 0.7371, 0.8331]], "relaxed_in": "r²SCAN", "starting_structure": "a calculated one from the Open Quantum Materials Database"}, "values": {"largest_longitudinal_e_C_per_m2": 0.17, "largest_longitudinal_d_pC_per_N": 6.4, "largest_shear_d_pC_per_N": 26.5, "size_of_hydrostatic_d_pC_per_N": 0.0, "largest_longitudinal_g_mV_m_per_N": 17.8, "largest_thickness_coupling_k2_percent": 0.1, "largest_shear_thickness_coupling_k2_percent": 2.6, "largest_clamped_film_e31f_C_per_m2": 0.87, "largest_harvesting_figure_GPa": 2.0, "e_C_per_m2": {"e14": -0.36, "e15": -0.26, "e31": 0.77, "e36": 0.36}, "d_pC_per_N": {"d14": -16.1, "d15": -11.6, "d31": 13.2, "d36": -0.8}, "elastic_constants_GPa": {"C11": 140, "C12": 81.0, "C13": 63.8, "C33": 123, "C44": 22.5, "C66": 38.9, "C16": 14.8}}, "ground_state": {"method": "r²SCAN", "program": "dft", "energy_above_hull_meV_per_atom": 11, "magnetic_order": "none"}, "notes_on_the_results": {"notes": ["The longitudinal e is largest in size along (x, y, z) = (0.38, 0.72, 0.58), at −0.17 C/m². Of that, −0.07 comes from the electrons with the atoms held, and −0.10 from the atoms' shifts, to which the vibration at 742 cm⁻¹ (88% O and 12% W, by kinetic energy) gives −0.20.", "A plate's most nearly longitudinal thickness vibration has a coupling k² of up to 0.1%, with the plate's normal along (x, y, z) = (0.27, 0.77, 0.58). Along it, the static permittivity with the cell held is 39.2, and the stiffness against stretching is 120 GPa. A shear thickness vibration's k² is up to 2.6%, with the normal along (x, y, z) = (0.89, 0.46, 0.00). Its motion is along (x, y, z) = (0.00, 0.00, 1.00), with an e of 0.45 C/m² in size and a stiffness at zero field of 22.5 GPa. The static permittivity along that normal is 36.9.", "In a film that its substrate holds in the plane, the transverse coefficient e₃₁,f, which is the charge on its faces for a stretch in the plane, is up to 0.87 C/m² in size, with the film's normal along (x, y, z) = (0.07, 0.36, 0.93). With that normal, e₃₁,f is +0.87 C/m² for a stretch along (x, y, z) = (0.97, 0.19, −0.15), against −0.67 for one across that. Of the +0.87, +0.13 comes from the electrons with the atoms held, and +0.74 from the atoms' shifts. The harvesting figure e₃₁,f²/ε is up to 2.0 GPa, with the normal along (x, y, z) = (0.08, 0.41, 0.91), where the film's relative permittivity is 42.8.", "In size, the largest longitudinal d is 6.4 pC/N, along (x, y, z) = (0.55, 0.61, 0.58). The largest voltage coefficient g of a plate with electrodes on its faces, which is d over the free crystal's permittivity, both along its normal, is 17.8 mV m/N, along (x, y, z) = (0.56, 0.62, 0.55). The largest shear coefficient of any cut is 26.5 pC/N in size, with the field along c, and the shear in the plane normal to the field. The crystal isn't polar, so an equal pressure on all sides gives no polarisation.", "The remaining notes are on the crystal's structure and ground state.", "The crystal lies 11 meV per atom above another structure of this formula, one from the Materials Project in space group C2/m."]}, "run_times": {"this_property": ["r²SCAN DFPT Γ-point phonons, permittivity and Born charges with their ground state (12 atoms, 5×5×5 k-mesh, further k-points of its own for the field's response): 84 s on 16 vCPUs (Intel Xeon).", "r²SCAN single point with Berry-phase polarisation, 5 runs (12 atoms, 5×5×5 k-mesh): 15 to 37 s each on 4 vCPUs (Intel Xeon), summing to 2.3 min.", "Together these used 32 vCPU-minutes."]}}